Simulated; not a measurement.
{"formula": "La3IrAl3Sn2", "space_group": "P-62m", "property": "relaxed structure and formation energy", "method": {"name": "r²SCAN", "program": "dft", "known_error": "On alloys and other crystals with few anions or none in our tests, it missed measured formation enthalpies by 0.05 eV per atom and volumes by 1.5% on average. Its competing phases and elements may have used any of our builds. Put on one zero, their energies agreed within 0.13 meV per atom in nine of ten, but about one magnetic run in fifty ended in another state."}, "notes": ["A learned potential took the relaxation's first steps, and DFT finished it. No distortion of lower symmetry was looked for, except any that an order of spins or orbitals brings, so the crystal may be unstable against one.", "The values with spin–orbit coupling rest on a further run, with no atom moved. All the others leave it out.", "The hull is built from a list of measured and predicted phases of these elements, in the same method. Most of those were relaxed by a learned potential and then loosely by DFT, which in a few left the potential's cell as it was.", "In our tests the cohesive energies of 22 transition metals missed by 0.4 eV per atom on average, and a compound carries its elements' errors in proportion.", "The states at the Fermi level are averaged over about 0.1 eV.", "The formation energy is relative to double hcp La, fcc Ir, fcc Al and grey Sn.", "Our list of phases has no other structure of this formula, so none was compared.", "r²SCAN puts grey tin, the reference for Sn, about 0.1 eV per atom too far below white tin, the metal (against the real difference in Mehl et al., arXiv:2010.07168). So a metal's formation energy can be about 0.1 eV too high for each Sn atom, as our fit to measured intermetallics also finds, with a wide scatter. That changes its energy above the hull only where elemental Sn is a competing phase."], "structure": {"cell": {"a": 7.572, "c": 4.492}, "sites": [["La", "3f", 0.3941, 0, 0], ["Ir", "1a", 0, 0, 0], ["Al", "3g", 0.7906, 0, 0.5], ["Sn", "2d", "1/3", "2/3", 0.5]], "relaxed_in": "r²SCAN", "before_relaxation": {"source": "a calculated one from the Alexandria database", "space_group": "P-62m", "cell": {"a": 7.566, "c": 4.492}, "sites": [["La", "3f", 0.3937, 0, 0], ["Ir", "1a", 0, 0, 0], ["Al", "3g", 0.7878, 0, 0.5], ["Sn", "2d", "1/3", "2/3", 0.5]]}}, "values": {"formation_energy_eV_per_atom": -0.8, "energy_above_hull_meV_per_atom": 105, "cohesive_energy_eV_per_atom": 4.82, "band_gap_eV": 0.0, "states_at_fermi_level_per_eV_per_atom": 0.27, "unenhanced_sommerfeld_coefficient_mJ_per_K2_per_mol_of_atoms": 0.65, "density_g_per_cm3": 6.9, "volume_Å3_per_atom": 24.78, "magnetic_order": "none", "formation_energy_with_spin_orbit_eV_per_atom": -0.801, "band_gap_with_spin_orbit_eV": 0.0, "states_at_fermi_level_with_spin_orbit_per_eV_per_atom": 0.28, "dimensions_of_bonding": 3, "is_polar": false, "nearest_neighbours_Å": {"Al–Al": 2.75, "Ir–Al": 2.75, "La–Ir": 2.98, "Al–Sn": 3.1}, "neighbours": {"La": "1 Ir at 2.98 Å, 4 Sn at 3.23 Å, 6 Al (4 at 3.43 and 2 at 3.75 Å) and 4 La at 4.03 Å", "Ir": "6 Al at 2.75 Å and 3 La at 2.98 Å", "Al": "2 Al at 2.75 Å, 2 Ir at 2.75 Å, 2 Sn at 3.10 Å and 6 La (4 at 3.43 and 2 at 3.75 Å)", "Sn": "3 Al at 3.10 Å and 6 La at 3.23 Å"}, "lowest_mixture_of_other_formulas": [{"formula": "La2Ir3Al9", "space_group": "Cmcm", "share_of_atoms": 0.518, "formation_energy_eV_per_atom": -0.887, "structure_is_from": "the Materials Project"}, {"formula": "La5Sn4", "space_group": "Pnma", "share_of_atoms": 0.333, "formation_energy_eV_per_atom": -0.928, "structure_is_from": "the Materials Project"}, {"formula": "LaSn", "space_group": "Cmcm", "share_of_atoms": 0.148, "formation_energy_eV_per_atom": -0.919, "structure_is_from": "the Materials Project"}], "energy_above_that_mixture_meV_per_atom": 105}, "notes_on_the_results": {"notes": ["No lower state came from starting with parallel spins."]}, "run_times": {"relaxation_and_ground_state": ["The learned potential PET-MAD, first guess at the structure, which DFT may not use (9 atoms): 10 s on 4 vCPUs (AMD EPYC).", "r²SCAN single point, 5 runs (9 atoms): from 9 s (200 k-points, light settings) to 18 s (539 k-points) on 4 vCPUs (AMD EPYC), summing to 75 s.", "r²SCAN relaxation (9 atoms, 225 k-points, 5 steps): 17 s on 4 vCPUs (AMD EPYC).", "r²SCAN single point with band energies (9 atoms, 243 k-points, bands at 116 k-points): 15 s on 16 vCPUs (AMD EPYC).", "r²SCAN single point with density of states (9 atoms, 112 k-points, 896-point k-mesh for the density of states): 19 s on 4 vCPUs (AMD EPYC).", "r²SCAN+SOC single point with density of states (9 atoms, 112 k-points, 896-point k-mesh for the density of states): 37 s on 16 vCPUs (Intel Xeon).", "Together these used 22 vCPU-minutes."]}}